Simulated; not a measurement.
{"formula": "C19H14NP", "space_group": "P-1", "property": "band gap under pressure", "method": {"name": "r²SCAN+rVV10, from cells of slightly less and more volume with the shape and atoms relaxed, at 0 K", "program": "dft", "known_error": "In our tests of r²SCAN on nine mostly stiff crystals without moments, the gap's dE/d ln V was on average 1.0 eV from the measured one and its dE/dP 7 meV per GPa, though a soft crystal's error per GPa can be many times that."}, "notes": ["Its molecules, chains or layers are only weakly bound to one another, so the modulus, and any slope per GPa, is rough.", "The remaining notes are on the crystal's structure and ground state.", "In a crystal of molecules, the gap in r²SCAN+rVV10 was typically 35 to 45% narrower than by G₀W₀ in our tests."], "values": {"gap_slope_with_pressure_meV_per_GPa": -95.9, "gap_slope_with_log_volume_eV": 1.03, "least_direct_gap_slope_with_log_volume_eV": 1.09, "hydrostatic_bulk_modulus_GPa": 10.7}, "structure": {"cell": {"a": 8.294, "b": 9.896, "c": 10.26, "alpha": 107.15, "beta": 103.63, "gamma": 108.66}, "sites": [["C", "2i", 0.0109, 0.207, -0.0023], ["C", "2i", 0.0374, 0.5801, 0.383], ["C", "2i", 0.0411, 0.7174, 0.4727], ["C", "2i", 0.0722, 0.3378, 0.9671], ["C", "2i", 0.1045, 0.2083, 0.1304], ["C", "2i", 0.1161, 0.1251, 0.445], ["C", "2i", 0.122, 0.2655, 0.5405], ["C", "2i", 0.1275, 0.5381, 0.7215], ["C", "2i", 0.2259, 0.4708, 0.069], ["C", "2i", 0.2574, 0.341, 0.2326], ["C", "2i", 0.2908, 0.3843, 0.646], ["C", "2i", 0.2899, 0.5203, 0.7361], ["C", "2i", 0.3199, 0.4738, 0.2029], ["C", "2i", 0.3451, 0.0628, 0.8588], ["C", "2i", 0.3635, 0.1807, 0.8085], ["C", "2i", 0.4304, 0.9644, 0.8224], ["C", "2i", 0.4444, 0.8963, 0.3129], ["C", "2i", 0.464, 0.0149, 0.2631], ["C", "2i", 0.4688, 0.2019, 0.7219], ["H", "2i", 0.0002, 0.336, 0.8632], ["H", "2i", 0.0572, 0.1074, 0.1562], ["H", "2i", 0.11, 0.895, 0.082], ["H", "2i", 0.1288, 0.6446, 0.7924], ["H", "2i", 0.163, 0.565, 0.3958], ["H", "2i", 0.1684, 0.8114, 0.5538], ["H", "2i", 0.2714, 0.573, 0.0447], ["H", "2i", 0.2635, 0.0478, 0.9263], ["H", "2i", 0.2941, 0.2549, 0.8359], ["H", "2i", 0.3279, 0.3426, 0.3373], ["H", "2i", 0.362, 0.8815, 0.3799], ["H", "2i", 0.4174, 0.6125, 0.8192], ["H", "2i", 0.3981, 0.0914, 0.2931], ["H", "2i", 0.4147, 0.872, 0.861], ["P", "2i", 0.4958, 0.351, 0.6477], ["N", "2i", 0.1106, 0.0114, 0.3654]], "relaxed_in": "r²SCAN+rVV10", "starting_structure": "a measured one from the Crystallography Open Database"}, "ground_state": {"method": "r²SCAN+rVV10", "program": "dft", "energy_above_hull_meV_per_atom": 214, "band_gap_eV": 2.92, "magnetic_order": "none"}, "notes_on_the_results": {"notes": ["With 2% less and more volume (steps of 0.02 in ln V), and the shape and atoms relaxed, the pressure changes by +0.23 and −0.20 GPa, which is a bulk modulus of 10.7 GPa. Each 1% of volume changes a by 0.28%, b by 0.20% and c by 0.60%, and the angles too.", "The r²SCAN+rVV10 gap changes by −21 meV when squeezed and by +20 meV when stretched, so dE/d ln V is 1.03 eV and dE/dP is −95.9 meV per GPa.", "The least direct gap changes by −23 meV when squeezed and by +21 meV when stretched, so its dE/d ln V is 1.09 eV and its dE/dP is −101.8 meV per GPa.", "The remaining notes are on the crystal's structure and ground state.", "Its volume ends 5% smaller than in the measured structure from which it began. The calculation leaves out thermal and zero-point expansion."]}, "run_times": {"this_property": ["r²SCAN+rVV10 relaxation in a fixed cell, 11 runs (70 atoms, 80 k-points): from 71 s (1 step) to 4.3 min (8 steps) on 16 vCPUs (Intel Xeon), summing to 29 min.", "r²SCAN+rVV10 single point with band energies, 3 runs (70 atoms, 18 k-points, bands at 64 k-points): 31 to 47 s each on 16 vCPUs (Intel Xeon), summing to 1.9 min.", "Together these used 8.3 vCPU-hours."]}}